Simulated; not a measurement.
{"series": "Na adatoms on faces of Ag", "what_changes": "the face", "about": "These values are gathered from the members' own records, and the series may have further members that aren't given here. A pair of members is compared in the methods that have both. The methods disagree on it if two put it in opposite orders, each by more than any stated margin, and it's otherwise too close to tell if one is within that margin. Signs are counted likewise. A percentage is null where the mean size is within the margin. Agreement between methods doesn't show that they're right.", "quantities": [{"quantity": "barrier for hopping, in the easiest direction, in eV", "methods_and_checks": ["Plane-wave PAW in the DFT code. Sites and paths were searched on a learned potential that was corrected to each member's first method, and were converged in every semilocal one, while any hybrid's values are single points. A barrier for hopping is the highest saddle on the lowest route that was found from the adatom's lowest site to a copy of it, less that site's energy. On flat faces, mostly of metals, r²SCAN+rVV10's barriers have a median error of 26% against 87 measurements, which misses our mark of 20%."], "members": [{"member": "Ag(100)", "r²SCAN+rVV10": 0.134, "PBEsol": 0.143, "RPBE": 0.142}, {"member": "Ag(110)", "r²SCAN+rVV10": 0.074, "PBEsol": 0.085, "RPBE": 0.079}, {"member": "Ag(111)", "r²SCAN+rVV10": 0.012, "PBEsol": 0.013, "RPBE": 0.011}], "agreement": {"margin": 0.02, "all methods": {"on_each_member's_sign": {"agree": 2, "disagree": 0, "too_close_to_tell": 1}, "on_each_pair's_order": {"agree": 3, "disagree": 0}}, "PBEsol against r²SCAN+rVV10": {"on_each_member's_sign": {"agree": 2, "disagree": 0, "too_close_to_tell": 1}, "on_each_pair's_order": {"agree": 3, "disagree": 0}, "mean_difference": 0.007, "mean_absolute_difference_as_percent_of_the_mean_size": 9.5, "mean_absolute_difference_in_changes_between_members_as_percent_of_their_mean_size": 8.2}, "RPBE against r²SCAN+rVV10": {"on_each_member's_sign": {"agree": 2, "disagree": 0, "too_close_to_tell": 1}, "on_each_pair's_order": {"agree": 3, "disagree": 0}, "mean_difference": 0.004, "mean_absolute_difference_as_percent_of_the_mean_size": 6.4, "mean_absolute_difference_in_changes_between_members_as_percent_of_their_mean_size": 7.4}}}, {"quantity": "adsorption energy, in eV", "methods_and_checks": ["Plane-wave PAW in the DFT code. Sites and paths were searched on a learned potential that was corrected to each member's first method, and were converged in every semilocal one, while any hybrid's values are single points. An adsorption energy is from the clean slab and the free atom, and is negative where the atom binds. Against 26 measured adsorption energies of metal atoms, nearly all on metals, r²SCAN+rVV10's median error is 26% (0.53 eV; always guessing the measured median gives 15%), and it binds too strongly in 21. That misses our mark of 10%."], "members": [{"member": "Ag(100)", "r²SCAN+rVV10": -1.842, "PBEsol": -1.869, "RPBE": -1.48}, {"member": "Ag(110)", "r²SCAN+rVV10": -1.997, "PBEsol": -2.016, "RPBE": -1.609}, {"member": "Ag(111)", "r²SCAN+rVV10": -1.958, "PBEsol": -1.983, "RPBE": -1.509}], "agreement": {"margin": 0.02, "all methods": {"on_each_member's_sign": {"agree": 3, "disagree": 0}, "on_each_pair's_order": {"agree": 3, "disagree": 0}}, "PBEsol against r²SCAN+rVV10": {"on_each_member's_sign": {"agree": 3, "disagree": 0}, "on_each_pair's_order": {"agree": 3, "disagree": 0}, "mean_difference": -0.0237, "mean_absolute_difference_as_percent_of_the_mean_size": 1.2, "mean_absolute_difference_in_changes_between_members_as_percent_of_their_mean_size": 5.2}, "RPBE against r²SCAN+rVV10": {"on_each_member's_sign": {"agree": 3, "disagree": 0}, "on_each_pair's_order": {"agree": 3, "disagree": 0}, "mean_difference": 0.4, "mean_absolute_difference_as_percent_of_the_mean_size": 20.7, "mean_absolute_difference_in_changes_between_members_as_percent_of_their_mean_size": 56.1}}}]}